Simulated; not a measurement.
{"formula": "TbCo3B2", "space_group": "P6/mmm", "property": "Bader charges", "method": {"name": "r²SCAN, with Bader's analysis of the density", "program": "our DFT code", "known_error": "In our tests on ten compounds of lanthanides with 4f in the core, our DFT code's charge on the lanthanide was 0.03 to 0.08 e higher than VASP's, and no other element's differed by more."}, "notes": ["A Bader charge is not an oxidation state: in a salt it's usually smaller, and in an alloy it also counts how the atoms share the space.", "Our own script averages the atoms' charges, and gives any maximum of the density on a bond between two like atoms of a non-metal or metalloid to those atoms.", "Electrons between the atoms, as in an electride, count as an atom's unless the density has a maximum there.", "The remaining notes are on the crystal's structure and ground state.", "Tb is calculated as trivalent, with its 4f electrons held in the core, so their moment and levels are left out. Its PAW file is pslibrary's, regenerated with an added f projector that was set by agreement with VASP.", "r²SCAN puts the magnetic metals Cr, Fe and Co too low in energy beside many of their compounds, so one that has been made can seem unstable, most of all where that element is among its competing phases.", "r²SCAN can give a metal moments that are too large, or that the real one lacks, and can choose the wrong order."], "structure": {"cell": {"a": 5.037, "c": 2.938}, "sites": [["Tb", "1a", 0, 0, 0], ["Co", "3g", 0.5, 0, 0.5], ["B", "2c", "1/3", "2/3", 0]], "relaxed_in": "r²SCAN", "starting_structure": "a measured one from the Crystallography Open Database"}, "values": {"mean_charges_e": {"Tb": 1.48, "Co": -0.17, "B": -0.49}, "mean_basin_volumes_Å3": {"Tb": 14.3, "Co": 11.1, "B": 8.4}}, "ground_state": {"method": "r²SCAN", "program": "our DFT code", "energy_above_hull_meV_per_atom": 27, "magnetic_order_without_4f_moments": "antiferromagnetic"}, "run_times": {"this_property": ["Our DFT code, r²SCAN single point with Bader charges (12 atoms, 850 k-points, spin-polarised): 54 s on 16 vCPUs (AMD EPYC)."]}}